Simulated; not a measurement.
{"material": "A stack of α-In₂Se₃ (fourfold side down), α-In₂Se₃ (fourfold side down) and α-In₂Se₃ (fourfold side up), from the bottom, stacked as AbBcA BaAcB AcBbA", "series": ["3 layers of α-In₂Se₃: the stacking changes"], "method": "Plane-wave PAW DFT in VASP, with static nuclei and a dipole correction, for a free-standing stack. It's relaxed in r²SCAN+rVV10 at 380 eV and 9×9 k-points, and again in each of rev-vdW-DF2, optB86b-vdW and LDA, on that method's own lattice. The lattice is the lone layer's. HSE06-D3(BJ) gives single points on the r²SCAN+rVV10 structures, at 350 eV and 6×6 k-points. Levels are generalised Kohn–Sham ones, on the mesh and the lines of symmetry, or for HSE06 on its mesh and at the main method's edges and valleys. Spin–orbit coupling is left out unless it's named, and starts with spin were tried in r²SCAN+rVV10. Each layer's type of structure is assumed, and it may never have been made in that form. The stacking is chosen, and keeps its threefold symmetry. It needn't be the lowest. Where a gap is closed, or so small that the smearing lets charge cross it, those k-points are too few. So unless a doubt says otherwise, the levels there, and any step and moved electrons, are from single points with 30×30 k-points and a smearing of 0.01 eV. So is the binding energy, while the structures keep the usual settings. The FFT grids are set by hand, so that compared runs share them, and VASP warns wherever one is under its accurate size.", "definitions": "A stacking's letters are its planes' sites from the bottom, with capitals for the anions and a space between layers. Two layers are parallel if the sites run the same way from the first plane of each to its second. The binding energy is against the layers alone on the same lattice, per area of one interface, and a spacing is between the facing planes of atoms. The potential's step is the electrostatic potential in the vacuum above less that below, and so is positive where the dipole points up. An electron's vacuum level is that much higher below than above. The polarisation is the dipole per area, which is ε₀ times the step. The moved electrons are those that cross the middle of a gap as the layers are put together. A rise is null if it's under 60 mV and the bands touch or overlap.", "known_errors": ["Against measurements, r²SCAN+rVV10's mean absolute error, as a share of their mean, is 16% for the steps of BN's and four dichalcogenides' parallel stacks of 2 to 6 layers (chiefly Wang et al., arXiv:2108.07659, and Cao et al., arXiv:2407.20303; 14 values, mostly too low; 18% in changes between like cases, with 13 of 16 the right way; mark met); 0.3% for hexagonal layers' lattice constants, against their bulk crystals' (11 values, mostly too high; 2.2% in changes between like cases, with 53 of 53 the right way; mark met); 1.6% for the distances between layers' middles, against their bulk crystals' (13 values, mostly too high; 3.4% in changes between like cases, with 67 of 67 the right way; mark met). The marks are our own, and were set beforehand.", "r²SCAN+rVV10's steps are 10% off measured ones in bilayers and 20% in thicker stacks, for BN and dichalcogenides. It puts MoS₂'s above those of WS₂, MoSe₂ and WSe₂, where the one study of all four puts it lowest.", "The LDA has no long-range dispersion. Its binding energies in an early sample of bilayers differ from r²SCAN+rVV10's by 34% (144 cases, mostly below, and 50% at worst).", "Band edges and gaps weren't checked against measurements. These methods' gaps, HSE06's included, are usually under a free layer's quasiparticle gap."], "doubts": ["Some of these results are doubtful; see the notes after them."], "layers": [{"layer": "α-In₂Se₃ (fourfold side down)", "structure": "of α-In₂Se₃'s type", "r²SCAN+rVV10": {"own_lattice_constant_A": 4.028, "strain_percent": 0.0, "size_of_its_own_step_V": 1.364}}, {"layer": "α-In₂Se₃ (fourfold side up)", "structure": "of α-In₂Se₃'s type", "r²SCAN+rVV10": {"own_lattice_constant_A": 4.028, "strain_percent": 0.0, "size_of_its_own_step_V": 1.364}}], "each_layer_against_the_one_below": ["antiparallel", "parallel"], "lattice_constant_A": {"r²SCAN+rVV10": 4.028, "rev-vdW-DF2": 4.057, "optB86b-vdW": 4.047, "LDA": 3.982}, "binding_energy_meV_per_A2": {"r²SCAN+rVV10": 16.04, "LDA": 11.83}, "spacings_from_the_bottom_A": {"r²SCAN+rVV10": [3.107, 3.018], "rev-vdW-DF2": [2.992, 2.807], "optB86b-vdW": [2.991, 2.821], "LDA": [2.843, 2.647]}, "potential's_step_mV": {"r²SCAN+rVV10": -1211.5, "rev-vdW-DF2": -768.4, "optB86b-vdW": -780.8, "LDA": -749.3, "HSE06-D3(BJ)": -1363.6}, "methods_agree_on_its_sign": "yes", "polarisation_pC_per_m": {"r²SCAN+rVV10": -10.727, "rev-vdW-DF2": -6.804, "optB86b-vdW": -6.913, "LDA": -6.634, "HSE06-D3(BJ)": -12.074}, "rise_of_the_mean_potential_at_the_atoms_from_each_layer_to_the_next_mV": {"r²SCAN+rVV10": [-1222.2, null], "rev-vdW-DF2": [-838.7, null], "rev-vdW-DF2 with spin–orbit coupling": [-826.0, null], "optB86b-vdW": [-854.0, null], "LDA": [-855.3, 79.4], "HSE06": [-1340.6, -14.4]}, "electrons_moved_up_across_each_gap_1e12_per_cm2": {"r²SCAN+rVV10": [-3.76, -0.55]}, "note_on_the_edges": "In rev-vdW-DF2, rev-vdW-DF2 with spin–orbit coupling, optB86b-vdW and LDA the filled and empty bands cross or nearly touch, so there is little or no gap.", "gap_eV": {"r²SCAN+rVV10": -0.046, "HSE06": 0.159}, "valence_and_conduction_edges_against_the_vacuum_above_eV": {"r²SCAN+rVV10": [-5.291, -5.338], "HSE06": [-5.505, -5.346]}, "their_places": {"r²SCAN+rVV10": ["0.33 of the way from Γ to M, with 0%, 55% and 45% on the layers from the bottom", "Γ, with 90%, 9% and 2% on the layers from the bottom"], "HSE06": ["0.33 of the way from Γ to M, with 0%, 49% and 51% on the layers from the bottom", "Γ, with 93%, 7% and 1% on the layers from the bottom"]}, "r²SCAN+rVV10_structure": {"cell_A": [[3.4881, -2.0138, 0.0], [3.4881, 2.0138, 0.0], [0.0, 0.0, 41.0]], "fractional_positions": {"Se": "0.0000 0.0000 0.1779; 0.3333 0.3333 0.2695; 0.0000 0.0000 0.3426; 0.3333 0.3333 0.4184; 0.0000 0.0000 0.5099; 0.3333 0.3333 0.5831; 0.0000 0.0000 0.6567; 0.3333 0.3333 0.7299; 0.0000 0.0000 0.8214", "In": "0.3333 0.3333 0.2082; 0.6667 0.6667 0.3105; 0.0000 0.0000 0.4486; 0.6667 0.6667 0.5509; 0.6667 0.6667 0.6887; 0.3333 0.3333 0.7911"}}, "notes_on_the_results": {"doubts": ["In r²SCAN+rVV10, rev-vdW-DF2, rev-vdW-DF2 with spin–orbit coupling, optB86b-vdW and LDA the gap of the stack is under 0.15 eV, or closed (bands that overlap can show as a negative gap, or as a small positive one). So small a gap is rough, since the k-mesh and the smearing can move it by a few hundredths of an eV or more."]}, "run_times": ["r²SCAN+rVV10 relaxation in VASP, 3 runs (5 atoms): 115 to 306 s each on 8 vCPUs (AMD EPYC, Intel Xeon).", "r²SCAN+rVV10 relaxation in VASP (15 atoms): 1,169 s on 16 vCPUs (AMD EPYC).", "r²SCAN+rVV10 single point and bands in VASP, 2 runs (15 atoms): 602 to 1,290 s each on 32 vCPUs (AMD EPYC, Intel Xeon).", "r²SCAN+rVV10 single points in VASP (5 atoms): 318 s on 32 vCPUs (Intel Xeon).", "rev-vdW-DF2 relaxation in VASP, 3 runs (5 to 15 atoms): 144 to 1,699 s each on 8 vCPUs (AMD EPYC, Intel Xeon).", "rev-vdW-DF2 single point and bands in VASP (15 atoms): 1,231 s on 16 vCPUs (AMD EPYC).", "rev-vdW-DF2 single point and bands with spin–orbit coupling in VASP, 2 runs (15 atoms): 1,100 to 5,011 s each on 32 vCPUs (AMD EPYC, Intel Xeon).", "rev-vdW-DF2 single point and bands in VASP (15 atoms): 472 s on 32 vCPUs (Intel Xeon).", "rev-vdW-DF2 single points in VASP (5 atoms): 93 s on 16 vCPUs (AMD EPYC).", "optB86b-vdW relaxation in VASP, 3 runs (5 to 15 atoms): 130 to 1,475 s each on 8 vCPUs (AMD EPYC, Intel Xeon).", "optB86b-vdW single point and bands in VASP (15 atoms): 264 s on 16 vCPUs (Intel Xeon).", "optB86b-vdW single point and bands in VASP (15 atoms): 540 s on 32 vCPUs (Intel Xeon).", "optB86b-vdW single points in VASP (5 atoms): 218 s on 16 vCPUs (Intel Xeon).", "LDA relaxation in VASP, 3 runs (5 to 15 atoms): 52 to 1,714 s each on 8 vCPUs (AMD EPYC, Intel Xeon).", "LDA single point and bands in VASP (15 atoms): 327 s on 16 vCPUs (AMD EPYC).", "LDA single point and bands in VASP (15 atoms): 414 s on 32 vCPUs (Intel Xeon).", "LDA single points in VASP (5 atoms): 195 s on 16 vCPUs (Intel Xeon).", "r²SCAN+rVV10 single points with spin in VASP (15 atoms): 1,657 s on 16 vCPUs (AMD EPYC).", "r²SCAN+rVV10 single points of the layers, together and alone, in VASP (15 atoms): 2,653 s on 32 vCPUs (AMD EPYC).", "HSE06-D3(BJ) single point in VASP (15 atoms): 6,343 s on 32 vCPUs (AMD EPYC)."]}